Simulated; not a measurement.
{"formula": "Zn2GeSiN4", "space_group": "P2_1", "property": "spontaneous polarisation and its reversal", "method": {"name": "r²SCAN, by the Berry phase along a path from a relaxed non-polar structure, at 0 K", "program": "The DFT code, with our own scripts for that structure, the path, the branch and the barrier", "known_error": "No measurement tests this route's polarisation, but those of 22 ferroelectric phases were typically 28% from the measured ones in our tests."}, "notes": ["The polarisation by this route is the change from the reference, a non-polar structure halfway to the reversed crystal, on the one branch that the Berry phase follows over 7 points of a path from there to the crystal, which are interpolated and not relaxed. It is the charge that this route carries, and one that moves other atoms, or turns whole molecules, can give another size or the opposite sign.", "The reference was relaxed with its symmetry held, and is given with its own axes, origin and order of sites.", "The shifts of the crystal's sites run from the reference to the crystal, and are measured from the mean of the N atoms.", "The reference is the top of the path. Another route could be easier.", "The ideal field comes from the path's steepest slope of the energy against the polarisation, with the whole crystal turning over at once. Real crystals switch at far lower fields, by moving the walls between domains, if they don't break down first.", "The search went on to far references, which take a large shear, or a shift of over 1.2 Å for some atom or 0.56 Å as a root mean square.", "Of six far references that were found, DFT was given only the two that a learned potential, PET-OMat, chose after relaxing each itself. No value here is the potential's.", "The remaining notes are on the crystal's structure and ground state.", "The gap in r²SCAN is typically 20 to 30% too narrow, by our tests."], "caution": "Some of these results are doubtful; see the notes after them.", "values": {"spontaneous_polarisation_μC_per_cm2": null, "switching_barrier_upper_bound_meV_per_atom": 341, "polar_well_depth_upper_bound_meV_per_atom": null, "ideal_switching_field_upper_bound_MV_per_cm": 61.0, "polarisation_by_this_route_μC_per_cm2": 139, "its_components_along_the_axes_μC_per_cm2": {"b": 139}, "quanta_between_branches_μC_per_cm2": {"b": 47.3}, "shifts_along_the_polarisation_Å": {"Zn1": 0.63, "Zn2": 0.63, "Ge": 0.64, "Si": 0.62, "N1": -0.18, "N2": 0.12, "N3": 0.11, "N4": -0.06}, "reference_band_gap_eV": 2.03, "reference_energy_above_the_crystal_meV_per_atom": 341, "reference_structure": {"space_group": "P2_1/m", "cell": {"a": 5.535, "b": 4.663, "c": 6.618, "beta": 90.31}, "sites": [["Zn", "2e", 0.0758, 0.25, 0.3811], ["Zn", "2e", 0.5851, 0.25, 0.1151], ["Ge", "2e", 0.5753, 0.25, 0.6326], ["Si", "2e", 0.0739, 0.25, 0.876], ["N", "2e", 0.3857, 0.25, 0.8604], ["N", "2e", 0.4336, 0.25, 0.3856], ["N", "2e", 0.9088, 0.25, 0.653], ["N", "2e", 0.9396, 0.25, 0.1043]]}}, "structure": {"cell": {"a": 5.343, "b": 5.098, "c": 6.342, "beta": 90.25}, "sites": [["Zn", "2a", 0.0787, 0, 0.3721], ["Zn", "2a", 0.4106, 0.5009, 0.8788], ["Ge", "2a", 0.4245, 0.503, 0.3704], ["Si", "2a", 0.0742, -0.0011, 0.8786], ["N", "2a", 0.0573, 0.3423, 0.9035], ["N", "2a", 0.091, 0.4007, 0.3482], ["N", "2a", 0.3864, 0.8991, 0.8603], ["N", "2a", 0.4361, 0.8653, 0.3879]], "relaxed_in": "r²SCAN", "starting_structure": "a calculated one from the Materials Project"}, "ground_state": {"method": "r²SCAN", "program": "dft", "energy_above_hull_meV_per_atom": 6, "magnetic_order": "none"}, "notes_on_the_results": {"notes": ["The polarisation is given as this route's and not as the crystal's, since the route breaks covalent bonds of N and Si, and so doesn't show that a field could reverse the crystal.", "The path has a gap at every point that was calculated.", "The reference lies so high that it says little of how firmly the crystal is polar, and no depth is given for the polar well.", "A far one, in space group C222_1, lies 294 meV per atom above the crystal. It gives no polarisation, since a point on the way to it couldn't be calculated.", "A far one, in space group Cmcm, lies 801 meV per atom above the crystal. It gives no polarisation, since it has no gap, or one under 0.15 eV, in r²SCAN (whose gaps are usually too narrow)."]}, "run_times": {"this_property": ["r²SCAN relaxation, 4 runs (16 atoms): from 10 s (54 k-points, 8 steps) to 17 s (192 k-points, 9 steps) on 16 vCPUs (AMD EPYC), summing to 54 s.", "r²SCAN relaxation, 5 runs (16 atoms): from 13 s (48 k-points, 2 steps) to 33 s (48 k-points, 14 steps) on 4 vCPUs (AMD EPYC), summing to 1.9 min.", "r²SCAN single point (16 atoms, 224 k-points): 8 s on 16 vCPUs (AMD EPYC).", "r²SCAN single point, 2 runs (16 atoms): 16 s (294 k-points) and 21 s (200 k-points) on 4 vCPUs (AMD EPYC).", "r²SCAN single point with band energies, 2 runs (16 atoms, 48 k-points): 9 s (bands at 129 k-points) and 13 s (bands at 85 k-points) on 16 vCPUs (AMD EPYC).", "r²SCAN single point with band energies, 2 runs (16 atoms, 48 k-points): 11 s (bands at 5 k-points) and 11 s (bands at 4 k-points) on 4 vCPUs (AMD EPYC).", "r²SCAN single point with Berry-phase polarisation, 13 runs (16 atoms, 252 k-points): 21 to 43 s each on 16 vCPUs (AMD EPYC), summing to 7.3 min.", "r²SCAN single point with Berry-phase polarisation (16 atoms, 252 k-points): 71 s on 4 vCPUs (AMD EPYC).", "The learned potential PET-OMat, screening of polarisation-switching paths (16 atoms, 6 paths): 54 s on 4 vCPUs (AMD EPYC).", "r²SCAN single point with Berry-phase polarisation, stopped by an error, 2 runs (16 atoms, 252 k-points): 32 to 42 s each on 16 vCPUs (AMD EPYC).", "Together these used 3.0 vCPU-hours."]}}